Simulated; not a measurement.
{"material": "amorphous SiO₂/largely crystalline HfO₂ with an oxide layer of 75% Mg and 25% Sr", "family": "dipole layers between amorphous silica and largely crystalline hafnia", "design": {"dopant": "Sr", "codopant": "Mg", "share": 75}, "added_cations_1e14_per_cm2": {"Mg": 5.44, "Sr": 1.81}, "method": "Learned potentials made this structure. NEP89 quenched the two films, and PET-MAD relaxed them, and then, with every mass set to 25 u, melted the middle of the stack at 5000 K, held it at 3200 K for 4.5 ps, cooled it to 1400 K in 9 ps and then to 100 K, and relaxed it. r²SCAN at 500 eV (PAW, Γ point, dipole correction) then relaxed it for up to 12 steps, towards 0.12 eV/Å. Atoms tagged 0 stayed where the potentials put them, and those tagged 2 moved as one body. The undoped stacks' and crystalline oxides' values were calculated beforehand in the DFT code, with the same PAW files. A threshold shift is the vacuum step of a blank, which is the same stack with a layer of HfO₂, less this stack's.", "check_against_measurements": "This method missed its check: for six elements, differences between mean shifts were 0.32 V off, where 0.25 was allowed and predicting no change gives 0.44. That supports a large change's direction, and not its size. The other quantities are unchecked. Measured with Sr alone, in other stacks: the most negative of five caps of unknown dose (Kirsch et al., Applied Physics Letters, 2008), whose shifts were 0.25 to 0.6 V in size (Sivasubramani et al., VLSI Symposium 2007).", "limits": "There is no silicon channel, gate metal or fixed charge, and the layer was put at the interface by hand. The potentials have no explicit long-range electrostatics. PET-MAD's energies favour large dipoles more than r²SCAN's do, so it probably exaggerates differences between layers. The slab's free faces can set its gap. The melt's height is fixed by an assumed volume for each oxide, which the added thickness mostly repeats.", "note": "This is one small glass. Its step scatters from glass to glass by 0.6 to 1.2 V, depending on the layer, so only the mean of many is a prediction. A state's shares are as the DFT code divides it among the atoms, and another division would give other shares.", "zero_of_the_shifts": "The blank only adds HfO₂ to HfO₂, which should shift nothing, yet its vacuum step lies 0.26 ± 0.05 V from that of the stack with no layer, for an unknown cause. So the zero of these shifts is unsure by about that much, and those from the blank were mostly more negative than the measured ones.", "threshold_shift_of_all_cells_V": {"mean": -0.595, "standard_error": 0.08, "cells": 128, "mean_from_the_stack_with_no_layer": -0.33}, "r2SCAN": {"vacuum_step_hafnia_less_silica_eV": -1.44, "slab_gap_eV": 4.155, "highest_filled_state_shares": {"Si": 0.01, "O": 0.94, "Hf": 0.03, "Mg": 0.01, "Sr": 0.0}, "lowest_empty_state_shares": {"Si": 0.0, "O": 0.39, "Hf": 0.61, "Mg": 0.0, "Sr": 0.0}, "threshold_shift_V": -0.865, "largest_force_left_eV_per_angstrom": 0.081, "dopants": {"Mg": {"effective_coordination_number": 4.39, "oxygen_bond_angstrom": 2.014, "share_of_its_oxygens_on_Si": 0.71, "share_of_its_oxygens_on_Hf": 0.52}, "Sr": {"effective_coordination_number": 4.45, "oxygen_bond_angstrom": 2.479, "share_of_its_oxygens_on_Si": 1.0, "share_of_its_oxygens_on_Hf": 0.22}}, "Si_O_Si_bridges": 38, "oxygens_on_one_Si": 20, "O_O_bonds": 0}, "structure_from_the_learned_potentials": {"cell_angstrom": [10.5, 10.5, 28.0], "elements": "Si O Si Si Si O O Si O O Si O O O O O Si O Si O O O O Si O Si Si O O O O Si O O O Si Si Si O O O Si Si Si Si O Si O O O O O O Si O O Si O O O O O O O O O Si O O Si O O Hf Hf O O O O Hf O Hf O O O O O O O Hf O O O O Hf Hf O O O Hf Hf O O Hf Hf O O O Hf O O O O O O O Hf Hf O Hf O O O O O O O O Hf O Hf O Hf Hf O O Hf O Hf O Hf O Hf Hf O Mg Sr O Mg Mg Sr O O Mg O Mg O O O Mg O", "tags": "0001010000011000011101010110001101000011101101101010110000110100111010112122212111221112112122221221222122112211222122111122111212112112212211111111111111111111", "positions_angstrom": [[4.517, 4.554, 6.004], [3.075, 4.313, 6.697], [4.161, 9.939, 6.021], [7.675, 7.337, 11.717], [8.043, 7.101, 6.087], [4.11, 0.41, 10.082], [4.951, 3.144, 5.348], [3.866, 0.668, 8.502], [1.1, 3.578, 8.364], [8.564, 9.489, 8.453], [5.426, 1.963, 6.365], [9.375, 10.452, 11.045], [8.615, 4.119, 12.8], [9.339, 2.092, 8.092], [1.422, 2.11, 6.257], [8.844, 5.83, 5.49], [1.598, 0.598, 6.838], [5.079, 4.269, 11.344], [3.231, 0.582, 11.452], [7.719, 8.382, 10.441], [9.036, 8.365, 6.149], [3.691, 9.251, 15.183], [6.899, 2.22, 6.93], [0.56, 7.912, 14.091], [2.257, 0.732, 8.316], [5.074, 5.864, 10.947], [9.022, 9.189, 9.958], [7.51, 6.721, 7.584], [4.508, 1.939, 7.718], [8.569, 0.456, 6.195], [9.252, 1.672, 16.983], [8.253, 1.149, 15.694], [5.689, 4.797, 7.111], [7.864, 4.747, 15.568], [2.621, 10.382, 5.802], [6.006, 6.187, 7.883], [9.541, 4.578, 6.206], [8.461, 1.982, 6.711], [7.91, 8.386, 12.905], [5.63, 6.03, 9.434], [0.064, 8.625, 10.217], [9.264, 9.726, 6.985], [4.356, 3.43, 12.549], [7.102, 6.144, 15.967], [1.624, 3.633, 6.811], [1.919, 7.105, 13.788], [0.381, 9.742, 11.425], [5.227, 0.574, 5.55], [6.17, 6.693, 11.875], [0.638, 4.596, 5.947], [0.383, 5.02, 12.242], [5.017, 7.252, 7.162], [0.411, 9.071, 12.873], [3.929, 0.008, 14.203], [9.304, 4.631, 7.839], [4.519, 5.859, 5.013], [5.155, 7.275, 5.536], [0.322, 10.137, 7.03], [8.692, 6.164, 11.227], [3.662, 10.023, 12.631], [6.736, 7.377, 5.152], [0.244, 8.788, 15.456], [4.384, 8.617, 5.115], [4.37, 9.854, 7.661], [9.786, 6.904, 14.188], [9.632, 3.751, 10.263], [9.448, 4.745, 11.574], [8.979, 3.137, 5.689], [3.161, 1.387, 14.632], [10.008, 3.449, 8.724], [1.638, 0.26, 11.201], [3.1, 4.231, 13.182], [3.692, 2.847, 21.467], [2.144, 6.594, 18.849], [8.936, 1.436, 20.982], [3.694, 1.474, 22.941], [1.945, 3.965, 21.165], [1.925, 10.348, 17.239], [0.194, 2.85, 21.462], [7.31, 2.589, 19.256], [5.41, 1.274, 18.835], [1.521, 4.897, 17.933], [5.441, 1.436, 20.981], [3.69, 6.734, 22.912], [0.373, 10.354, 19.241], [9.181, 4.682, 17.962], [7.038, 0.145, 18.75], [1.948, 9.221, 21.153], [5.5, 6.749, 18.782], [5.317, 3.002, 17.627], [7.193, 4.295, 22.985], [7.068, 5.339, 19.158], [3.689, 4.292, 22.987], [0.196, 8.104, 21.433], [5.441, 5.443, 22.551], [8.941, 3.962, 21.17], [5.447, 8.224, 17.382], [3.699, 9.53, 22.971], [8.946, 0.18, 22.559], [0.473, 9.017, 17.435], [5.441, 3.962, 21.175], [0.195, 4.295, 22.98], [7.196, 8.101, 21.437], [3.367, 3.823, 17.76], [0.192, 6.734, 22.905], [5.438, 6.69, 20.959], [3.569, 2.579, 19.375], [8.736, 6.528, 18.83], [5.45, 9.219, 21.156], [1.945, 6.694, 20.955], [2.203, 7.783, 17.279], [3.671, 2.059, 11.931], [7.19, 1.476, 22.942], [0.197, 9.532, 22.971], [0.195, 1.476, 22.932], [9.032, 0.773, 18.933], [3.697, 8.102, 21.435], [7.19, 6.735, 22.913], [7.207, 3.895, 17.726], [3.736, 7.895, 19.328], [9.102, 9.495, 17.874], [5.954, 5.55, 16.986], [8.937, 6.691, 20.956], [7.2, 9.531, 22.976], [3.888, 5.449, 18.803], [4.836, 0.587, 16.917], [0.169, 7.427, 19.015], [1.944, 5.443, 22.544], [8.141, 7.104, 16.877], [7.19, 2.848, 21.468], [0.105, 2.433, 19.23], [4.995, 2.122, 15.57], [8.942, 5.442, 22.546], [0.452, 3.799, 15.351], [7.244, 7.863, 19.32], [5.448, 0.18, 22.56], [1.949, 1.438, 20.979], [0.165, 3.446, 17.298], [8.945, 9.22, 21.154], [1.948, 0.18, 22.557], [3.755, 0.027, 19.076], [1.951, 1.087, 18.904], [3.746, 9.315, 17.336], [6.612, 7.09, 14.814], [9.929, 4.978, 14.156], [7.402, 0.199, 12.723], [8.621, 1.647, 14.212], [2.2, 3.18, 14.668], [7.236, 9.114, 17.482], [4.395, 7.329, 13.799], [7.844, 10.079, 15.66], [5.527, 3.129, 13.673], [2.119, 5.746, 12.331], [5.475, 0.505, 14.223], [8.359, 8.217, 14.799], [7.029, 2.263, 16.007], [1.925, 2.41, 17.339], [3.672, 6.477, 11.399], [7.496, 3.368, 14.123], [3.72, 3.708, 15.812]]}, "structure_after_r2SCAN": {"cell_angstrom": [10.5, 10.5, 28.0], "elements": "Si O Si Si Si O O Si O O Si O O O O O Si O Si O O O O Si O Si Si O O O O Si O O O Si Si Si O O O Si Si Si Si O Si O O O O O O Si O O Si O O O O O O O O O Si O O Si O O Hf Hf O O O O Hf O Hf O O O O O O O Hf O O O O Hf Hf O O O Hf Hf O O Hf Hf O O O Hf O O O O O O O Hf Hf O Hf O O O O O O O O Hf O Hf O Hf Hf O O Hf O Hf O Hf O Hf Hf O Mg Sr O Mg Mg Sr O O Mg O Mg O O O Mg O", "tags": "0001010000011000011101010110001101000011101101101010110000110100111010112122212111221112112122221221222122112211222122111122111212112112212211111111111111111111", "positions_angstrom": [[4.517, 4.554, 6.004], [3.075, 4.313, 6.697], [4.161, 9.939, 6.021], [7.86, 7.199, 11.702], [8.043, 7.101, 6.087], [4.16, 0.365, 10.054], [4.951, 3.144, 5.348], [3.866, 0.668, 8.502], [1.1, 3.578, 8.364], [8.564, 9.489, 8.453], [5.426, 1.963, 6.365], [9.49, 10.306, 11.039], [8.774, 3.997, 12.814], [9.339, 2.092, 8.092], [1.422, 2.11, 6.257], [8.844, 5.83, 5.49], [1.598, 0.598, 6.838], [5.269, 4.127, 11.326], [3.322, 0.486, 11.447], [7.875, 8.215, 10.402], [9.036, 8.365, 6.149], [3.897, 9.004, 15.112], [6.899, 2.22, 6.93], [0.753, 7.722, 14.028], [2.257, 0.732, 8.316], [5.236, 5.736, 10.965], [9.128, 9.087, 9.909], [7.51, 6.721, 7.584], [4.508, 1.939, 7.718], [8.569, 0.456, 6.195], [9.486, 1.417, 16.912], [8.493, 0.907, 15.622], [5.689, 4.797, 7.111], [8.148, 4.482, 15.54], [2.621, 10.382, 5.802], [6.006, 6.187, 7.883], [9.541, 4.578, 6.206], [8.461, 1.982, 6.711], [8.095, 8.258, 12.878], [5.684, 5.979, 9.432], [0.191, 8.557, 10.082], [9.264, 9.726, 6.985], [4.554, 3.285, 12.538], [7.375, 5.878, 15.91], [1.624, 3.633, 6.811], [2.115, 6.919, 13.782], [0.508, 9.596, 11.364], [5.227, 0.574, 5.55], [6.376, 6.521, 11.867], [0.638, 4.596, 5.947], [0.575, 4.811, 12.233], [5.017, 7.252, 7.162], [0.587, 8.832, 12.764], [4.102, -0.228, 14.139], [9.304, 4.631, 7.839], [4.519, 5.859, 5.013], [5.155, 7.275, 5.536], [0.322, 10.137, 7.03], [8.923, 6.064, 11.248], [3.783, 9.881, 12.562], [6.736, 7.377, 5.152], [0.457, 8.619, 15.376], [4.384, 8.617, 5.115], [4.37, 9.854, 7.661], [9.988, 6.706, 14.149], [9.67, 3.658, 10.27], [9.614, 4.622, 11.602], [8.979, 3.137, 5.689], [3.363, 1.148, 14.615], [10.008, 3.449, 8.724], [1.727, 0.17, 11.202], [3.35, 4.114, 13.226], [3.942, 2.526, 21.398], [2.385, 6.316, 18.777], [9.186, 1.115, 20.912], [3.944, 1.154, 22.872], [2.195, 3.644, 21.096], [2.172, 10.076, 17.172], [0.444, 2.529, 21.393], [7.572, 2.296, 19.191], [5.652, 0.989, 18.768], [1.762, 4.614, 17.898], [5.691, 1.115, 20.912], [3.94, 6.413, 22.843], [0.616, 10.069, 19.161], [9.434, 4.409, 17.933], [7.276, -0.136, 18.68], [2.198, 8.9, 21.084], [5.741, 6.472, 18.706], [5.568, 2.732, 17.581], [7.443, 3.974, 22.916], [7.305, 5.06, 19.094], [3.939, 3.971, 22.918], [0.446, 7.784, 21.364], [5.691, 5.122, 22.482], [9.191, 3.641, 21.101], [5.684, 7.947, 17.298], [3.949, 9.21, 22.902], [9.196, -0.141, 22.49], [0.715, 8.753, 17.366], [5.691, 3.642, 21.106], [0.445, 3.974, 22.911], [7.446, 7.78, 21.368], [3.609, 3.541, 17.719], [0.442, 6.414, 22.836], [5.688, 6.369, 20.89], [3.817, 2.284, 19.312], [8.991, 6.249, 18.768], [5.7, 8.898, 21.087], [2.195, 6.373, 20.886], [2.436, 7.51, 17.205], [3.775, 1.957, 11.937], [7.44, 1.156, 22.873], [0.447, 9.211, 22.902], [0.445, 1.155, 22.863], [9.269, 0.493, 18.86], [3.947, 7.781, 21.366], [7.44, 6.414, 22.844], [7.451, 3.628, 17.682], [3.979, 7.606, 19.255], [9.338, 9.219, 17.805], [6.211, 5.288, 16.912], [9.187, 6.37, 20.887], [7.45, 9.21, 22.907], [4.134, 5.181, 18.714], [5.071, 0.322, 16.857], [0.414, 7.151, 18.959], [2.194, 5.122, 22.475], [8.399, 6.838, 16.825], [7.44, 2.527, 21.399], [0.354, 2.142, 19.169], [5.22, 1.863, 15.519], [9.192, 5.121, 22.477], [0.685, 3.571, 15.322], [7.485, 7.576, 19.252], [5.698, -0.141, 22.491], [2.199, 1.117, 20.91], [0.412, 3.18, 17.253], [9.195, 8.899, 21.085], [2.198, -0.14, 22.488], [4.004, -0.267, 19.011], [2.195, 0.799, 18.832], [3.984, 9.046, 17.269], [6.882, 6.812, 14.749], [10.122, 4.769, 14.179], [7.548, 0.04, 12.669], [8.851, 1.417, 14.14], [2.429, 2.959, 14.637], [7.474, 8.839, 17.425], [4.598, 6.986, 13.899], [8.065, 9.847, 15.603], [5.74, 2.888, 13.616], [2.298, 5.567, 12.345], [5.653, 0.255, 14.162], [8.575, 8.02, 14.755], [7.255, 2.001, 15.934], [2.166, 2.135, 17.274], [3.852, 6.333, 11.465], [7.713, 3.135, 14.097], [3.962, 3.454, 15.776]]}, "run_times": ["melt and quench of 2 cells with the learned potential PET-MAD, 64 runs (160 atoms): 2,382 to 5,599 s each on 4 vCPUs (AMD EPYC, Intel Xeon).", "r²SCAN relaxation, 128 runs (160 atoms): 110 to 929 s each on 16 vCPUs (AMD EPYC, Intel Xeon).", "HSE06 single point, 4 runs (160 atoms): 426 to 671 s each on 16 vCPUs (AMD EPYC)."]}